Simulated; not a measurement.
{"material": "amorphous SiO₂/largely crystalline HfO₂ with an oxide layer of 50% Rb and 50% Sr, at 10.9×10¹⁴ cations/cm²", "family": "thinner and thicker dipole layers between amorphous silica and largely crystalline hafnia", "design": {"dopant": "Rb", "codopant": "Sr", "share": 50, "cations": 12}, "added_cations_1e14_per_cm2": {"Rb": 5.44, "Sr": 5.44}, "method": "Learned potentials made this structure. NEP89 quenched the two films, and PET-MAD relaxed them, and then, with every mass set to 25 u, melted the middle of the stack at 5000 K, held it at 3200 K for 4.5 ps, cooled it to 1400 K in 9 ps and then to 100 K, and relaxed it. r²SCAN at 500 eV (PAW, Γ point, dipole correction) then relaxed it for up to 12 steps, towards 0.12 eV/Å. Atoms tagged 0 stayed where the potentials put them, and those tagged 2 moved as one body. The undoped stacks' and crystalline oxides' values were calculated beforehand in the DFT code, with the same PAW files. A threshold shift is the vacuum step of a blank, which is the same stack with a layer of HfO₂, less this stack's. The blank's layer has as many cations as this one. What HSE06 adds to the blank is taken from a blank with eight. No cell was tested for whether bonds still join the silica to the hafnia.", "check_against_measurements": "At this dose the method failed its check. With La, Al and Y, mean shifts from the blank were 0.37 V off, where predicting no shift gives 0.29, though the three came out in the measured order. From the stack with no layer, which wasn't the check's zero, they were 0.20 V off. The measured values were interpolated or scaled from other doses, and the other elements and quantities are unchecked at this one. No measured shift was compared for Rb. Measured with Sr alone, in other stacks: the most negative of five caps of unknown dose (Kirsch et al., Applied Physics Letters, 2008), whose shifts were 0.25 to 0.6 V in size (Sivasubramani et al., VLSI Symposium 2007).", "limits": "There is no silicon channel, gate metal or fixed charge, and the layer was put at the interface by hand. The potentials have no explicit long-range electrostatics. PET-MAD's energies favour large dipoles more than r²SCAN's do, so it probably exaggerates differences between layers. The slab's free faces can set its gap. The melt's height is fixed by an assumed volume for each oxide, which the added thickness mostly repeats.", "note": "This is one small glass. Its step scatters from glass to glass by 0.6 to 1.2 V, depending on the layer, so only the mean of many is a prediction. A state's shares are as the DFT code divides it among the atoms, and another division would give other shares.", "zero_of_the_shifts": "The blank only adds HfO₂ to HfO₂, which should shift nothing, yet its vacuum step lies 0.41 ± 0.05 V from that of the stack with no layer, for an unknown cause. So the zero of these shifts is unsure by about that much, and those from the blank were mostly more negative than the measured ones.", "threshold_shift_of_all_cells_V": {"mean": -2.36, "standard_error": 0.113, "cells": 120, "mean_from_the_stack_with_no_layer": -1.944}, "r2SCAN": {"vacuum_step_hafnia_less_silica_eV": 0.735, "slab_gap_eV": 3.215, "highest_filled_state_shares": {"O": 0.95, "Si": 0.0, "Hf": 0.04, "Rb": 0.0, "Sr": 0.0}, "lowest_empty_state_shares": {"O": 0.53, "Si": 0.11, "Hf": 0.01, "Rb": 0.3, "Sr": 0.05}, "threshold_shift_V": -2.718, "largest_force_left_eV_per_angstrom": 0.092, "dopants": {"Rb": {"effective_coordination_number": 5.04, "oxygen_bond_angstrom": 2.879, "share_of_its_oxygens_on_Si": 0.38, "share_of_its_oxygens_on_Hf": 0.62}, "Sr": {"effective_coordination_number": 5.25, "oxygen_bond_angstrom": 2.528, "share_of_its_oxygens_on_Si": 0.48, "share_of_its_oxygens_on_Hf": 0.6}}, "Si_O_Si_bridges": 45, "oxygens_on_one_Si": 7, "O_O_bonds": 0}, "structure_from_the_learned_potentials": {"cell_angstrom": [10.5, 10.5, 31.0], "elements": "O Si O O O O O O O O O O O Si Si Si O O Si Si O O O O Si Si O Si Si O Si O Si O O O O Si O Si Si O O O Si O O O O O Si O O O O O O O Si O Si O Si O O Si Si Si Si O O O Hf O O Hf Hf O O O O O O O O O O O O Hf O O O Hf O Hf O O O O O O Hf O Hf O O Hf Hf Hf O O Hf O O O Hf Hf O O O O Hf O Hf Hf O Hf O Hf O Hf O O Hf Hf O O O Hf O O O Hf O Rb Rb Rb O Rb O O O Sr O O Sr O Sr Sr O Rb Rb Sr Sr", "tags": "011001110001000011001101111100011001001110000010100101100001111000110011111211222221112122211112112122211122112122221122112121221122211222111212111111111111111111111", "positions_angstrom": [[9.02, 7.674, 6.306], [8.155, 7.469, 12.239], [2.628, 8.75, 12.894], [6.569, 7.898, 8.916], [5.704, 0.952, 7.958], [2.135, 9.759, 10.414], [7.795, 5.913, 12.325], [2.479, 1.756, 9.988], [7.184, 9.766, 6.368], [5.627, 4.313, 5.74], [6.888, 3.154, 7.625], [1.362, 5.931, 10.852], [9.786, 10.264, 6.266], [10.114, 6.482, 6.644], [3.222, 9.884, 6.586], [6.782, 3.162, 5.996], [9.607, 5.949, 15.396], [1.274, 7.182, 14.368], [4.653, 4.762, 7.006], [9.652, 3.538, 6.281], [5.665, 5.8, 10.552], [9.353, 7.722, 13.329], [3.261, 10.345, 8.138], [3.738, 3.386, 11.65], [6.978, 4.794, 13.217], [2.658, 6.293, 9.952], [3.413, 7.469, 10.804], [10.301, 6.527, 14.087], [9.175, 4.836, 8.903], [6.327, 1.685, 5.506], [5.993, 0.391, 6.434], [7.119, 9.989, 10.509], [3.184, 8.984, 11.397], [0.166, 2.249, 6.139], [3.303, 5.57, 6.581], [10.494, 5.336, 12.937], [5.41, 5.811, 7.972], [2.508, 6.942, 6.998], [4.682, 9.594, 11.448], [4.905, 4.227, 10.76], [7.767, 8.781, 9.615], [2.224, 7.022, 8.591], [3.272, 8.268, 6.506], [9.987, 6.098, 8.236], [8.67, 9.215, 6.797], [1.891, 0.118, 5.965], [8.585, 7.886, 10.723], [4.352, 3.371, 7.842], [5.696, 2.979, 9.969], [10.084, 5.055, 5.834], [0.534, 0.724, 6.668], [9.725, 4.482, 10.391], [1.067, 7.062, 6.287], [2.535, 1.409, 12.738], [3.498, 4.578, 14.475], [8.748, 9.251, 8.418], [8.274, 3.358, 5.425], [9.363, 3.619, 7.864], [5.638, 2.512, 8.431], [1.089, 3.326, 11.648], [6.219, 9.848, 11.919], [7.83, 3.597, 13.823], [0.416, 4.782, 11.477], [4.597, 10.316, 5.866], [0.81, 0.624, 8.298], [6.348, 6.304, 9.172], [2.445, 2.398, 11.511], [2.574, 8.228, 14.525], [2.168, 0.381, 9.188], [7.698, 5.417, 9.167], [6.376, 0.575, 12.888], [3.561, 4.968, 9.89], [4.304, 5.564, 15.966], [8.364, 8.62, 16.961], [8.905, 9.134, 19.506], [1.879, 0.802, 25.143], [1.73, 7.692, 21.28], [9.208, 3.581, 19.799], [3.628, 7.201, 25.574], [3.628, 10.008, 25.515], [7.127, 10.01, 25.523], [7.13, 1.952, 25.573], [3.628, 4.759, 25.52], [6.093, 6.106, 21.094], [7.31, 3.723, 21.781], [3.042, 6.123, 21.144], [8.868, 4.805, 23.567], [3.032, 6.742, 17.019], [8.877, 7.527, 23.759], [8.878, 0.805, 25.145], [5.377, 10.053, 23.561], [5.909, 9.705, 16.777], [3.999, 7.438, 14.717], [5.375, 8.033, 21.007], [0.144, 8.866, 21.872], [1.879, 6.053, 25.147], [0.113, 3.554, 21.94], [5.64, 2.474, 20.204], [8.867, 10.054, 23.561], [6.172, 5.649, 14.352], [7.126, 4.761, 25.528], [5.377, 4.805, 23.566], [5.38, 0.804, 25.146], [3.524, 4.35, 17.383], [5.338, 4.216, 21.375], [3.58, 8.602, 21.817], [3.628, 1.949, 25.573], [0.129, 3.39, 24.047], [7.639, 2.365, 19.838], [1.794, 4.542, 21.399], [1.876, 4.801, 23.564], [4.779, 7.236, 19.185], [3.63, 8.639, 24.044], [1.879, 2.274, 23.755], [5.378, 7.526, 23.761], [1.876, 10.05, 23.56], [3.091, 5.948, 18.867], [9.089, 4.892, 21.243], [0.126, 10.009, 25.512], [0.129, 7.201, 25.573], [7.147, 8.612, 21.944], [8.499, 0.992, 20.992], [0.129, 8.638, 24.043], [0.336, 6.112, 21.377], [7.128, 3.395, 24.05], [8.789, 9.628, 21.385], [7.13, 7.203, 25.575], [3.629, 3.39, 24.047], [1.727, 4.513, 19.427], [7.296, 9.762, 18.231], [0.13, 1.95, 25.572], [8.877, 6.055, 25.15], [5.381, 2.277, 23.761], [6.881, 3.932, 18.449], [6.442, 5.825, 18.966], [5.379, 6.054, 25.151], [8.878, 2.278, 23.759], [0.127, 4.759, 25.518], [1.791, 7.717, 19.33], [4.807, 2.916, 18.085], [3.524, 3.472, 21.924], [1.878, 7.524, 23.757], [5.935, 9.467, 19.734], [7.128, 8.644, 24.047], [6.858, 8.434, 12.626], [3.908, 0.781, 21.313], [8.167, 2.178, 11.242], [0.486, 10.396, 13.567], [8.335, 6.096, 19.644], [0.732, 1.756, 19.426], [5.527, 2.997, 16.188], [3.641, 1.382, 18.259], [4.68, 4.669, 19.492], [3.723, 9.415, 17.598], [2.3, 9.436, 15.492], [6.11, 6.139, 16.981], [9.948, 7.405, 18.243], [5.831, 4.133, 12.235], [4.591, 2.401, 13.899], [4.143, 6.103, 12.808], [7.76, 1.203, 18.19], [1.241, 3.906, 15.714], [7.507, 1.057, 15.365], [7.638, 4.369, 16.165], [6.745, 7.962, 15.397]]}, "structure_after_r2SCAN": {"cell_angstrom": [10.5, 10.5, 31.0], "elements": "O Si O O O O O O O O O O O Si Si Si O O Si Si O O O O Si Si O Si Si O Si O Si O O O O Si O Si Si O O O Si O O O O O Si O O O O O O O Si O Si O Si O O Si Si Si Si O O O Hf O O Hf Hf O O O O O O O O O O O O Hf O O O Hf O Hf O O O O O O Hf O Hf O O Hf Hf Hf O O Hf O O O Hf Hf O O O O Hf O Hf Hf O Hf O Hf O Hf O O Hf Hf O O O Hf O O O Hf O Rb Rb Rb O Rb O O O Sr O O Sr O Sr Sr O Rb Rb Sr Sr", "tags": "011001110001000011001101111100011001001110000010100101100001111000110011111211222221112122211112112122211122112122221122112121221122211222111212111111111111111111111", "positions_angstrom": [[9.02, 7.674, 6.306], [8.14, 7.488, 12.236], [2.568, 8.818, 12.881], [6.569, 7.898, 8.916], [5.704, 0.952, 7.958], [2.116, 9.765, 10.394], [7.728, 5.947, 12.312], [2.501, 1.765, 9.955], [7.184, 9.766, 6.368], [5.627, 4.313, 5.74], [6.888, 3.154, 7.625], [1.365, 5.89, 10.856], [9.786, 10.264, 6.266], [10.114, 6.482, 6.644], [3.222, 9.884, 6.586], [6.782, 3.162, 5.996], [9.624, 5.973, 15.4], [1.276, 7.164, 14.282], [4.653, 4.762, 7.006], [9.652, 3.538, 6.281], [5.649, 5.803, 10.536], [9.356, 7.703, 13.303], [3.261, 10.345, 8.138], [3.687, 3.425, 11.633], [6.886, 4.854, 13.211], [2.647, 6.297, 9.957], [3.364, 7.478, 10.82], [10.297, 6.51, 14.065], [9.175, 4.836, 8.903], [6.327, 1.685, 5.506], [5.993, 0.391, 6.434], [7.103, 10.013, 10.482], [3.158, 9.003, 11.401], [0.166, 2.249, 6.139], [3.303, 5.57, 6.581], [10.457, 5.309, 12.92], [5.41, 5.811, 7.972], [2.508, 6.942, 6.998], [4.668, 9.579, 11.412], [4.889, 4.239, 10.758], [7.758, 8.792, 9.619], [2.224, 7.022, 8.591], [3.272, 8.268, 6.506], [9.987, 6.098, 8.236], [8.67, 9.215, 6.797], [1.891, 0.118, 5.965], [8.576, 7.892, 10.713], [4.352, 3.371, 7.842], [5.676, 2.983, 9.962], [10.084, 5.055, 5.834], [0.534, 0.724, 6.668], [9.715, 4.473, 10.381], [1.067, 7.062, 6.287], [2.531, 1.377, 12.686], [3.34, 4.556, 14.53], [8.748, 9.251, 8.418], [8.274, 3.358, 5.425], [9.363, 3.619, 7.864], [5.638, 2.512, 8.431], [1.06, 3.289, 11.612], [6.196, 9.873, 11.89], [7.765, 3.684, 13.83], [0.4, 4.753, 11.477], [4.597, 10.316, 5.866], [0.81, 0.624, 8.298], [6.348, 6.304, 9.172], [2.436, 2.392, 11.487], [2.522, 8.256, 14.5], [2.168, 0.381, 9.188], [7.698, 5.417, 9.167], [6.315, 0.616, 12.843], [3.561, 4.986, 9.86], [4.242, 5.633, 15.92], [8.264, 8.858, 16.796], [8.761, 9.293, 19.385], [1.764, 0.975, 25.022], [1.617, 7.857, 21.178], [9.141, 3.73, 19.668], [3.513, 7.374, 25.454], [3.513, 10.181, 25.394], [7.012, 10.183, 25.402], [7.014, 2.124, 25.452], [3.513, 4.932, 25.4], [6.005, 6.268, 21.012], [7.232, 3.882, 21.638], [2.939, 6.289, 21.036], [8.753, 4.978, 23.446], [2.947, 6.847, 16.929], [8.762, 7.7, 23.638], [8.762, 0.978, 25.024], [5.262, 10.226, 23.441], [5.759, 9.845, 16.693], [3.947, 7.464, 14.633], [5.268, 8.188, 20.929], [0.036, 9.043, 21.732], [1.763, 6.226, 25.026], [0.014, 3.714, 21.818], [5.54, 2.612, 20.116], [8.752, 10.227, 23.44], [6.032, 5.705, 14.296], [7.011, 4.934, 25.408], [5.262, 4.978, 23.445], [5.264, 0.977, 25.026], [3.484, 4.48, 17.369], [5.243, 4.374, 21.29], [3.466, 8.767, 21.696], [3.513, 2.122, 25.452], [0.014, 3.563, 23.926], [7.551, 2.535, 19.764], [1.696, 4.706, 21.295], [1.761, 4.974, 23.444], [4.692, 7.394, 19.094], [3.515, 8.812, 23.923], [1.764, 2.447, 23.635], [5.263, 7.699, 23.641], [1.76, 10.223, 23.439], [3.011, 6.103, 18.803], [9.007, 5.047, 21.12], [0.011, 10.182, 25.392], [0.014, 7.374, 25.452], [7.032, 8.78, 21.826], [8.449, 1.147, 20.867], [0.014, 8.811, 23.922], [0.235, 6.276, 21.264], [7.013, 3.568, 23.929], [8.678, 9.776, 21.279], [7.015, 7.376, 25.455], [3.514, 3.563, 23.926], [1.627, 4.673, 19.313], [7.164, 9.932, 18.129], [0.015, 2.123, 25.451], [8.762, 6.228, 25.029], [5.266, 2.45, 23.64], [6.799, 4.098, 18.414], [6.357, 5.993, 18.893], [5.264, 6.227, 25.03], [8.763, 2.451, 23.638], [0.012, 4.932, 25.397], [1.706, 7.9, 19.225], [4.742, 3.034, 18.054], [3.414, 3.634, 21.802], [1.763, 7.697, 23.637], [5.808, 9.627, 19.631], [7.013, 8.816, 23.926], [6.877, 8.496, 12.608], [3.825, 0.938, 21.235], [8.072, 2.265, 11.385], [0.447, 10.498, 13.661], [8.252, 6.276, 19.526], [0.575, 1.748, 19.712], [5.481, 3.13, 16.154], [3.543, 1.527, 18.16], [4.605, 4.834, 19.429], [3.614, 9.506, 17.623], [2.215, 9.459, 15.462], [6.039, 6.278, 16.898], [9.848, 7.612, 18.111], [5.776, 4.144, 12.227], [4.469, 2.431, 13.981], [3.866, 5.986, 12.813], [7.591, 1.378, 18.093], [1.124, 3.991, 16.323], [7.451, 1.158, 15.302], [7.585, 4.485, 16.162], [6.577, 8.117, 15.321]]}, "run_times": ["melt and quench of 2 cells with the learned potential PET-MAD, 64 runs (165 atoms): 2,137 to 5,387 s each on 4 vCPUs (AMD EPYC, Intel Xeon).", "r²SCAN relaxation, 121 runs (165 atoms): 129 to 1,321 s each on 16 vCPUs (AMD EPYC, Intel Xeon).", "HSE06 single point, 4 runs (165 atoms): 450 to 978 s each on 16 vCPUs (AMD EPYC, Intel Xeon)."]}